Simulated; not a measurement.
{"formula": "TlCeTeS", "space_group": "R3m", "property": "electric field gradients and quadrupole couplings", "method": {"name": "r²SCAN+rVV10", "program": "dft", "known_error": "In our tests on 74 crystals, none a known magnet or with a U, 83 quadrupole couplings lay typically 10% from the measured ones, but small ones can be far off, and in four salts with nearly degenerate d orbitals Fe's Mössbauer splittings were mostly 1.6 to 3 times too large."}, "notes": ["The gradients are for atoms at rest. Vzz is the tensor's principal value of largest size. A coupling is the size of eQVzz/h, for the isotope's tabulated quadrupole moment Q (Stone, IAEA, INDC(NDS)-0833, 2021).", "Spin–orbit coupling is left out, which can move the gradients at and beside Tl, Ce and Te. In our tests it moved some heavy elements' by next to nothing, and Bi's in Bi₂Se₃ by over half.", "We haven't compared a gradient at Tl with measurement, so the known error doesn't cover it.", "The gradients are those of the magnetic state, whose order, uneven filling of the orbitals or slight distortion can give a site a gradient or an asymmetry that the structure's symmetry forbids. Where it makes a site's atoms differ, the largest is given. An NQR line leaves out the hyperfine field of that order, which would split it.", "The remaining notes are on the crystal's structure and ground state.", "r²SCAN leaves the 4f electron of trivalent Ce at the Fermi level, which can make an insulator a metal. A partly filled 4f shell has several states in r²SCAN, and a calculation can end in one that is up to 0.1 eV per atom above the lowest.", "r²SCAN+rVV10 can choose the wrong magnetic order, or give one to a crystal that really has none."], "caution": "The crystal's structure or ground state is in some doubt; see the notes after the results.", "values": {"sites": {"Tl": {"Vzz_1e21_V_per_m2": -3.83, "asymmetry": 0.0}, "Ce": {"Vzz_1e21_V_per_m2": null}, "Te": {"Vzz_1e21_V_per_m2": 5.63, "asymmetry": 0.0}, "S": {"Vzz_1e21_V_per_m2": 0.76, "asymmetry": 0.0, "Vzz_axis": "along c", "isotope": "33S", "quadrupole_coupling_size_MHz": 1.28, "highest_NQR_line_MHz": 0.638}}}, "structure": {"cell": {"a": 4.393, "c": 23.112}, "sites": [["Tl", "3a", 0, 0, 0], ["Ce", "3a", 0, 0, 0.488], ["Te", "3a", 0, 0, 0.2399], ["S", "3a", 0, 0, 0.7649]], "relaxed_in": "r²SCAN+rVV10", "starting_structure": "a calculated one from the Open Quantum Materials Database"}, "ground_state": {"method": "r²SCAN+rVV10", "program": "dft", "energy_above_hull_meV_per_atom": 61, "magnetic_order": "antiferromagnetic", "kind_of_order_is_decided_in_this_method": false}, "notes_on_the_results": {"notes": ["In 10²¹ V/m², Vzz comes out as +5.11 (asymmetry 0.00) at Ce. That isn't given as a value, since the f shell may be partly filled, and this calculation can't be relied on for which of its orbitals are filled.", "By Löwdin's projections, S's p orbital along the axis of Vzz holds 1.56 electrons, and the two across it 1.57 each on average. These counts move charge from anions to cations, so they compare only between sites with like neighbours, and to about 0.03 electron. In our tests an imbalance of under 0.2 electron followed the gradient poorly.", "The remaining notes are on the crystal's structure and ground state.", "The magnetic order is undecided, since the states that were compared may fill their orbitals differently.", "Beside the open 4f shell of trivalent Ce, the gap in r²SCAN+rVV10 usually opens at the 4f levels, and one of this size was typically a third of HSE06's in our tests."]}, "run_times": {"this_property": ["r²SCAN+rVV10 single point with electric field gradients (8 atoms, 169 k-points, spin-polarised): 2.1 min on 4 vCPUs (Intel Xeon).", "r²SCAN+rVV10 single point (8 atoms, 169 k-points, spin-polarised): 2.2 min on 4 vCPUs (Intel Xeon).", "Together these used 17 vCPU-minutes."]}}